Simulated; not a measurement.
{"formula": "Sr6Au2N3Cl", "space_group": "P-3m1", "property": "Mössbauer parameters", "of": {"nucleus": "197Au"}, "method": {"name": "r²SCAN", "program": "dft", "known_error": "Those of linear gold(I) were 11 to 38% too small, and those of square-planar gold(III) up to 1.9 mm/s off, most of all where the measured one is near zero."}, "notes": ["Spin–orbit coupling is left out, which can move the gradients at and beside Au. In our tests it moved some heavy elements' by next to nothing, and Bi's in Bi₂Se₃ by over half.", "The line was fitted to shifts from −1.47 to +2.45 mm/s, so one outside that range may be further off.", "The remaining notes are on the crystal's structure and ground state.", "With spin–orbit coupling a gap in r²SCAN is usually too narrow, so it needn't be nearer the real one than the gap without."], "caution": "The crystal's structure or ground state is in some doubt; see the notes after the results.", "values": {"sites": {"Au": {"isomer_shift_mm_per_s": null, "quadrupole_splitting_mm_per_s": 1.04, "Vzz_1e21_V_per_m2": 9.83, "asymmetry": 0, "Vzz_axis": "along c"}}}, "structure": {"cell": {"a": 3.882, "c": 21.91}, "sites": [["Sr", "2c", 0, 0, 0.2776], ["Sr", "2d", "1/3", "2/3", 0.0617], ["Sr", "2d", "1/3", "2/3", 0.5994], ["Au", "2d", "1/3", "2/3", 0.8304], ["N", "1a", 0, 0, 0], ["N", "2d", "1/3", "2/3", 0.3401], ["Cl", "1b", 0, 0, 0.5]], "relaxed_in": "r²SCAN", "starting_structure": "a calculated one, made by putting other elements into a structure from the Materials Project or the Crystallography Open Database and relaxing it with the learned potential PET-OMat"}, "ground_state": {"method": "r²SCAN", "program": "dft", "energy_above_hull_meV_per_atom": 5, "magnetic_order": "none"}, "notes_on_the_results": {"notes": ["The parameters are for atoms at rest. Velocities are for the γ ray of 77.3 keV. The splitting has the sign of eQVzz, for the ground level's tabulated quadrupole moment Q of +547 mb (Stone, IAEA, INDC(NDS)-0833, 2021).", "At Au the isomer shift comes out as +8.77 mm/s.", "By Löwdin's projections in the DFT code, Au's d orbitals hold 9.79 electrons, and dxy + dx²−y² − (dxz + dyz)/2 − dz² is +0.03, with z along the axis of Vzz. These counts move charge from anions to cations, so they compare only between sites with like neighbours, and to about 0.03 electron. A positive imbalance makes Vzz more positive, but uneven p orbitals, which aren't counted, often outweigh it.", "The isomer shift is against a source in Pt, from the density at the nucleus by a straight line that is fitted to the measured shifts of 12 sites. It misses those by nearly a fifth of their range, so the shift isn't given as a value.", "The remaining notes are on the crystal's structure and ground state.", "In our tests on compounds of Rh, Ir, Pd, Pt or Au with oxygen or a halogen, so narrow a gap in r²SCAN was typically 45 to 65% narrower than HSE06's, which may itself be too wide."]}, "run_times": {"this_property": ["r²SCAN single point with electric field gradients (12 atoms, 200 k-points): 11 s on 4 vCPUs (Intel Xeon).", "r²SCAN single point (12 atoms, 200 k-points): 19 s on 4 vCPUs (Intel Xeon).", "Together these used 2.0 vCPU-minutes."]}}